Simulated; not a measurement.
{"formula": "K3NaSn3Se8", "space_group": "P4/nbm", "property": "relaxed structure and ground state", "method": {"name": "r²SCANh", "program": "dft", "in_general": "The crystal is relaxed with density functional theory in a plane-wave PAW code, using r²SCANh, a hybrid of r²SCAN with a tenth of exact exchange, with spin. DFT starts from a learned potential's guess (PET-MAD or PET-OMat) where that lies near the starting structure, and from the starting structure too where the guess goes far. A few collinear magnetic orders are tried wherever a moment survives, and the relaxation keeps the starting symmetry unless such an order lowers it. All this is at 0 K, for perfectly ordered crystals, without zero-point energy, spin–orbit coupling, a Hubbard U or long-range dispersion forces. Here r²SCAN relaxes each crystal first and searches its magnetic orders. r²SCANh then relaxes it again on a coarser k-mesh, and its energy is corrected to the usual mesh by the change that r²SCAN shows between the two. That leaves an error of about 2 meV per atom in an insulator, and up to 20 in a metal. Where both functionals give a crystal no moments and a gap of over 0.15 eV, and r²SCAN shows that the coarser mesh displaces its structure, that is corrected in the same way."}, "structure": {"origin_choice": 2, "cell": {"a": 8.23, "c": 13.773}, "sites": [["K", "2a", 0.25, 0.25, 0], ["K", "4g", 0.25, 0.25, 0.2764], ["Na", "2c", 0.75, 0.25, 0], ["Sn", "2d", 0.75, 0.25, 0.5], ["Sn", "4h", 0.75, 0.25, 0.2452], ["Se", "8m", 0.0706, 0.9294, 0.1468], ["Se", "8m", 0.0873, 0.9127, 0.6229]], "relaxed_in": "r²SCANh", "starting_structure": "a measured one from the Crystallography Open Database", "before_relaxation": {"space_group": "P4/nbm", "origin_choice": 2, "cell": {"a": 8.121, "c": 13.672}, "sites": [["K", "2a", 0.25, 0.25, 0], ["K", "4g", 0.25, 0.25, 0.2773], ["Na", "2c", 0.75, 0.25, 0], ["Sn", "2d", 0.75, 0.25, 0.5], ["Sn", "4h", 0.75, 0.25, 0.2458], ["Se", "8m", 0.0689, 0.9311, 0.1473], ["Se", "8m", 0.0858, 0.9142, 0.622]]}}, "values": {"volume_Å3_per_atom": 31.1, "density_g_per_cm3": 4.02, "formation_energy_eV_per_atom": -0.943, "band_gap_eV": 2.5, "least_direct_gap_eV": 2.52, "magnetic_order": "none"}, "measured": ["Measured at an unlisted temperature: a = 8.121 Å and c = 13.672 Å (Chen et al., Acta Crystallographica C, 2000; COD 2011406). The relaxed volume is 3.5% larger. In the measured cell, the relaxed fractional coordinates put every atom within 0.03 Å of its measured place."], "notes_on_the_results": {"notes": ["Relaxed K₃NaSn₃Se₈: space group P4/nbm, 30 atoms in the primitive cell, 31.10 Å³ per atom, 4.02 g/cm³", "Neighbours: K1 has 8 Se at 3.64 Å. K2 has 8 Se (4 at 3.38 and 4 at 3.51 Å). Na has 4 Se at 2.91 Å [NaSe₄ tetrahedron, angles 92 to 119°]. Sn1 and Sn2 have 4 Se at 2.49 to 2.62 Å [SnSe₄ tetrahedron, angles 92 to 116°]. Se1 has 1 Sn at 2.49 Å, 1 Na at 2.91 Å and 4 K (2 at 3.51 and 2 at 3.64 Å). Se2 has 2 Sn at 2.54 and 2.62 Å (86° apart) and 2 K at 3.38 Å. The shortest Na–Sn distance is 3.38 Å, Sn–Sn 3.51 Å and K–K 3.81 Å.", "Formation energy: −0.943 eV per atom, from bcc K (space group Im-3m), bcc Na (space group Im-3m), grey Sn (space group Fd-3m) and trigonal Se (space group P3_121).", "Magnetism: no moments.", "r²SCAN had relaxed the crystal to 31.18 Å³ per atom.", "Band gap (r²SCANh): 2.50 eV, indirect, from a point near k = (0.13, 0.13, 0) to Γ. At their nearest, the two edges' k-points lie 0.14 Å⁻¹ apart. The least direct gap is 2.52 eV, at Γ. On this structure r²SCAN's gap is 1.95 eV, and direct. Here k is in the reciprocal axes of the conventional cell."]}, "run_times": {"this_calculation": ["The learned potential PET-MAD, first guess at the structure, which DFT may not use (30 atoms): 18 s on 4 vCPUs (AMD EPYC).", "r²SCAN single point, 3 runs (30 atoms): from 21 s (75 k-points) to 60 s (18 k-points, spin-polarised) on 16 vCPUs, summing to 1.9 min.", "r²SCAN single point (30 atoms, 8 k-points): 23 s on 4 vCPUs (Intel Xeon).", "r²SCAN relaxation (30 atoms, 18 k-points, 6 steps): 18 s on 16 vCPUs (AMD EPYC).", "r²SCANh relaxation (30 atoms, 8 k-points, 6 steps): 76 s on 32 vCPUs (AMD EPYC).", "r²SCAN single point with band energies, 2 runs (30 atoms, 18 k-points): 32 s (bands at 35 k-points) and 99 s (bands at 46 k-points) on 16 vCPUs.", "r²SCANh single point with band energies (30 atoms, 8 k-points, bands at 3 k-points): 55 s on 32 vCPUs (AMD EPYC).", "Together these used 2.4 vCPU-hours."]}}